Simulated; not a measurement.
{"formula": "LaCoGe3", "space_group": "I4mm", "property": "sound speeds, the Debye temperature, and rough estimates of the thermal conductivity", "method": {"name": "Christoffel's equation for sound, starting from the crystal as relaxed in PBE+D3", "program": "dft", "run_in": "PBE+D3", "by_quantity": ["Debye temperature, longitudinal speed of sound, transverse speed of sound: PBE+D3, from the elastic constants"], "in_general": "The elastic constants, from strained cells in the ground state's own method, give the speeds and the Debye temperature. Cahill's model gives the conductivity of a glass, and Slack's formula a rough one for the crystal, with no scattering calculated and the anharmonicity guessed from Poisson's ratio. In our test on 51 measured crystals, with r²SCAN's elastic constants, Slack's was typically off by a factor of 2.6, either way. The ground state's own program gives the stresses. Our own scripts fit the elastic constants to them, and apply the published formulas."}, "structure": {"cell": {"a": 4.313, "c": 9.813}, "sites": [["La", "2a", 0, 0, 0], ["Co", "2a", 0, 0, 0.3368], ["Ge", "2a", 0, 0, 0.5697], ["Ge", "4b", 0, 0.5, 0.2429]], "relaxed_in": "PBE+D3", "starting_structure": "a measured one from the Crystallography Open Database"}, "values": {"longitudinal_sound_speed_of_a_polycrystal_in_km/s": 4.94, "shear_sound_speed_of_a_polycrystal_in_km/s": 2.82, "Debye_mean_of_the_sound_speeds_in_km/s": 3.13, "highest_sound_speed_in_any_direction_in_km/s": 5.04, "lowest_sound_speed_in_any_direction_in_km/s": 2.71, "acoustic_impedance_of_a_polycrystal_in_MRayl": 37.3, "Debye_temperature_from_the_elastic_constants_in_K": 354, "least_lattice_thermal_conductivity_at_300_K_by_Cahill's_model_in_W/(m_K)": 0.78, "lattice_thermal_conductivity_at_300_K_by_Slack's_formula_in_W/(m_K)": null}, "notes_on_the_results": {"notes": ["Sound, from the elastic constants by the DFT code's PBE+D3: in a polycrystal 4.94 km/s lengthwise and 2.82 in shear, from a bulk modulus of 104 GPa, a shear modulus of 60.1 GPa and a density of 7.56 g/cm³. Its acoustic impedance is 37.3 MRayl.", "The three waves' speeds in km/s are 5.04, 2.94 and 2.71 along a; 4.87, 2.71 and 2.71 along c. Over all directions they range from 2.71 to 5.04.", "Debye temperature: 354 K, from a mean speed of 3.13 km/s, which is over the single crystal's directions and weights the slowest waves most.", "Cahill's model gives 0.78 W/(m K) at 300 K for the conductivity that its lattice would have as a glass, which is roughly the least that it could have.", "In PBE+D3 it is a metal, whose electrons carry and scatter heat, so Slack's estimate is left out."]}, "run_times": {"this_calculation": ["PBE+D3 relaxation in a fixed cell for the elastic constants, 4 runs (5 atoms, 16×16×16 k-mesh, 5 steps): 74 s to 2.0 min each on 16 vCPUs, summing to 6.8 min."]}}